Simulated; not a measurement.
{"formula": "Ca5Nb4O15", "space_group": "P-3m1", "property": "dielectric response", "method": {"name": "r²SCAN perturbation theory, at 0 K", "program": "dft", "known_error": "In our tests against measurements, in r²SCAN, electronic permittivities under 5, in transition metals' compounds, were typically 10% off (4 crystals)."}, "notes": ["The indices and the reflectance, at normal incidence, hold well below the gap and above the vibrations, and the polarisability is by Clausius and Mossotti's relation. A single permittivity is a mean over directions, and the single index and the reflectance follow from the mean electronic permittivity. The principal indices are listed lowest first, and the birefringence is their spread.", "Tensors have x along a and y in the plane of a and b, and a Born tensor is that of the atom at its site's listed position, with a row for each direction of the field. An element's sites are numbered in the structure's order.", "The listed frequencies are harmonic, at Γ and transverse, with each degenerate set given once, and a negative one is imaginary. Stability away from Γ wasn't calculated.", "The remaining notes are on the crystal's structure and ground state.", "In a wide-gap oxide of Ti, V, Nb, Ta, Mo or W, the gap in r²SCAN is typically 0 to 15% below the measured edge of absorption, by our tests."], "values": {"static_permittivity": null, "electronic_permittivity": 4.64, "ionic_permittivity": null, "refractive_index": 2.15, "principal_refractive_indices": [2.077, 2.191, 2.191], "birefringence": 0.114, "reflectance_below_the_gap": 0.134, "electronic_polarisability_Å3_per_formula_unit": 39.8, "static_permittivity_tensor": null, "electronic_permittivity_tensor": [[4.8, 0, 0], [0, 4.8, 0], [0, 0, 4.31]], "born_charges_e": [{"site": "Ca1", "mean": 2.41, "tensor": [[2.65, 0, 0], [0, 2.65, 0], [0, 0, 1.95]]}, {"site": "Ca2", "mean": 2.52, "tensor": [[2.71, 0, 0], [0, 2.71, 0], [0, 0, 2.14]]}, {"site": "Ca3", "mean": 2.96, "tensor": [[2.73, 0, 0], [0, 2.73, 0], [0, 0, 3.44]]}, {"site": "Nb1", "mean": 6.32, "tensor": [[6.64, 0, 0], [0, 6.64, 0], [0, 0, 5.68]]}, {"site": "Nb2", "mean": 7.6, "tensor": [[8.2, 0, 0], [0, 8.2, 0], [0, 0, 6.4]]}, {"site": "O1", "mean": -3.05, "tensor": [[-1.83, 0, 0], [0, -4.64, -2.17], [0, -1.74, -2.67]]}, {"site": "O2", "mean": -2.86, "tensor": [[-3.66, 1.13, -1.54], [1.13, -2.35, 0.89], [-1.34, 0.78, -2.57]]}, {"site": "O3", "mean": -2.48, "tensor": [[-3.08, 0.88, -0.6], [0.88, -2.07, 0.35], [-0.82, 0.47, -2.3]]}], "infrared_active_frequencies_cm-1": [-167, -117, -26, 71, 71, 133, 141, 206, 212, 244, 246, 275, 299, 372, 423, 428, 437, 586, 610, 664, 686, 877, 913], "permittivity_that_each_adds": null, "other_optical_frequencies_cm-1": [-188, -188, -78, -77, 66, 90, 113, 145, 164, 178, 201, 226, 249, 305, 325, 328, 390, 430, 468, 611, 678, 844, 890], "highest_polar_longitudinal_frequency_cm-1": 913}, "structure": {"cell": {"a": 5.576, "c": 11.302}, "sites": [["Ca", "1a", 0, 0, 0], ["Ca", "2d", "1/3", "2/3", 0.2349], ["Ca", "2d", "1/3", "2/3", 0.549], ["Nb", "2c", 0, 0, 0.3218], ["Nb", "2d", "1/3", "2/3", 0.894], ["O", "3e", 0.5, 0, 0], ["O", "6i", 0.1629, 0.8371, 0.8048], ["O", "6i", 0.1727, 0.8273, 0.3948]], "relaxed_in": "r²SCAN", "starting_structure": "a guess, made by putting other elements into another crystal's structure, and relaxing or resizing it with learned potentials"}, "ground_state": {"method": "r²SCAN", "program": "dft", "energy_above_hull_meV_per_atom": 94, "magnetic_order": "none"}, "notes_on_the_results": {"notes": ["The static permittivity is too unsure to count as a result. A vibration at Γ is imaginary, at 188i cm⁻¹, so in r²SCAN the crystal would distort, unless zero-point motion or heat holds it. The ions' response holds only at a minimum. Moving the atoms along the vibration at 188i cm⁻¹ would lower the space group to P-3. From the electrons and the real vibrations alone, the static permittivity would be 19.0 in the plane of a and b and 24.7 along c, with a mean of 20.9.", "The lowest optical vibration's kinetic energy is 100% O, and the highest one's 100% O.", "By site, the lowest vibration's kinetic energy is 83% O3 and 17% O2.", "The structure's symmetry forbids piezoelectricity."]}, "run_times": {"this_property": ["r²SCAN DFPT Γ-point phonons, permittivity and Born charges with their ground state (24 atoms, 36 k-points, further k-points of its own for the field's response): 72 s on 16 vCPUs (AMD EPYC)."]}}